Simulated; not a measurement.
{"formula": "C15H14N2O", "space_group": "P2_1", "property": "Bader charges", "method": {"name": "r²SCAN+rVV10, with Bader's analysis of the density", "program": "our DFT code", "known_error": "In our tests on over 100 crystals, our DFT code's and VASP's mean charges of an element differed by 0.01 e in the median, and by about 0.3 e at most, in perchlorates, where our DFT code's match a calculation with all the electrons."}, "notes": ["Sites are numbered by element in the order of the structure's list, and are given only where an element's atoms differ by 0.05 e or more.", "A Bader charge is not an oxidation state: in a salt it's usually smaller, and in an alloy it also counts how the atoms share the space.", "Our own script averages the atoms' charges, and gives any maximum of the density on a bond between two like atoms of a non-metal or metalloid to those atoms.", "The remaining notes are on the crystal's structure and ground state.", "In a crystal of molecules, the gap in r²SCAN+rVV10 was typically 35 to 45% narrower than by G₀W₀ in our tests."], "values": {"mean_charges_e": {"C": 0.15, "H": 0.11, "O": -1.26, "N": -1.31}, "charges_of_unlike_sites_e": {"C1": -0.04, "C2": -0.03, "C3": -0.04, "C4": -0.05, "C5": -0.05, "C6": -0.04, "C7": -0.05, "C8": -0.04, "C9": -0.03, "C10": 0.0, "C11": -0.04, "C12": 0.36, "C13": 0.45, "C14": 0.39, "C15": 1.53, "H1": 0.06, "H2": 0.07, "H3": 0.06, "H4": 0.06, "H5": 0.05, "H6": 0.05, "H7": 0.05, "H8": 0.02, "H9": 0.06, "H10": 0.03, "H11": 0.53, "H12": 0.03, "H13": 0.43, "H14": 0.08, "N1": -1.39, "N2": -1.24}, "mean_basin_volumes_Å3": {"C": 10.3, "H": 6.3, "O": 17.3, "N": 14.1}}, "structure": {"cell": {"a": 8.066, "b": 6.552, "c": 11.62, "beta": 107.85}, "sites": [["C", "2a", 0.0105, -0.0098, 0.391], ["C", "2a", -0.0007, 0.8352, 0.684], ["C", "2a", 0.094, 0.1578, 0.3603], ["C", "2a", 0.1668, 0.5, 0.6225], ["C", "2a", 0.1762, 0.844, 0.6977], ["C", "2a", 0.1747, 0.74, 0.0482], ["C", "2a", 0.1951, 0.5854, 0.9715], ["C", "2a", 0.2606, 0.6763, 0.6671], ["C", "2a", 0.2523, 0.72, 0.1722], ["C", "2a", 0.2888, 0.4085, 0.0157], ["C", "2a", 0.3106, 0.2441, 0.932], ["C", "2a", 0.345, 0.5438, 0.2178], ["C", "2a", 0.3613, 0.3846, 0.1413], ["C", "2a", 0.454, 0.6856, 0.6829], ["C", "2a", 0.4866, 0.8562, 0.6041], ["H", "2a", 0.0655, 0.466, 0.292], ["H", "2a", 0.0841, 0.8534, 0.4265], ["H", "2a", 0.0968, 0.8735, 0.0121], ["H", "2a", 0.1353, 0.6002, 0.8748], ["H", "2a", 0.2322, 0.1487, 0.3721], ["H", "2a", 0.2325, 0.3706, 0.5974], ["H", "2a", 0.2496, 0.9814, 0.7325], ["H", "2a", 0.244, 0.287, 0.8385], ["H", "2a", 0.2391, 0.8384, 0.2342], ["H", "2a", 0.2566, 0.0981, 0.9492], ["H", "2a", 0.4079, 0.6333, 0.4002], ["H", "2a", 0.4483, 0.2168, 0.941], ["H", "2a", 0.4633, 0.1013, 0.1346], ["H", "2a", 0.4895, 0.5448, 0.645], ["O", "2a", 0.4235, 0.8453, 0.4926], ["N", "2a", 0.4199, 0.5179, 0.3428], ["N", "2a", 0.4395, 0.2055, 0.1915]], "relaxed_in": "r²SCAN+rVV10", "starting_structure": "a measured one from the Crystallography Open Database"}, "ground_state": {"method": "r²SCAN+rVV10", "program": "our DFT code", "energy_above_hull_meV_per_atom": 152, "magnetic_order": "none"}, "run_times": {"this_property": ["Our DFT code, r²SCAN+rVV10 single point with Bader charges (64 atoms, 72 k-points): 60 s on 16 vCPUs (Intel Xeon)."]}}